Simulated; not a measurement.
{"formula": "NaH2SeI", "space_group": "Pmma", "property": "refractive index and optical absorption", "method": {"name": "r²SCAN+rVV10 by independent particles, moved to HSE06's gap, without excitons, local fields, phonons or spin–orbit coupling", "program": "dft", "known_error": "In our tests on 54 crystals with direct gaps over 1.2 eV, it missed the refractive index measured below the gap by 3% on average, while Abbe numbers were about a quarter too high, and absorption near the edge was often only half the measured."}, "notes": ["Local fields would lower the index and the absorption most for light polarised perpendicular to its layers. In our tests on four layered semiconductors, that index less the one within the layers was 0.2 to 0.6 too high, so a large birefringence may be half the real one, and a small one many times too small or of the wrong sign. If p, d or f levels of I form a band edge, spin–orbit coupling mixes them, which can shrink the spread between polarisations.", "The remaining notes are on the crystal's structure and ground state.", "The gap in r²SCAN+rVV10 is typically 20 to 30% too narrow, by our tests.", "With spin–orbit coupling a gap in r²SCAN+rVV10 is usually too narrow, so it needn't be nearer the real one than the gap without."], "caution": "Some of these results are doubtful; see the notes after them.", "structure": {"cell": {"a": 8.075, "b": 4.477, "c": 6.817}, "sites": [["Na", "2a", 0, 0, 0], ["H", "4k", 0.25, 0.2338, 0.4844], ["Se", "2e", 0.25, 0, 0.3319], ["I", "2f", 0.25, 0.5, 0.8545]], "relaxed_in": "r²SCAN+rVV10", "starting_structure": "a calculated one, made by putting other elements into a structure from the Materials Project or the Crystallography Open Database and relaxing it with the learned potential PET-OMat"}, "values": {"refractive_index_at_long_wavelengths": 1.82, "electronic_permittivity": 3.3, "refractive_index_at_589_nm": 1.87, "refractive_index_at_589_nm_by_polarisation": {"along a": 1.76, "along b": 1.87, "along c": 1.98}, "birefringence_at_long_wavelengths": 0.187, "birefringence_at_589_nm": 0.217, "abbe_number": 22, "onset_of_direct_absorption_at_1_per_μm_eV": 4.63, "onset_above_band_gap_eV": 0.09, "onset_of_direct_absorption_at_10_per_μm_eV": 4.94, "direct_absorption_at_589_nm_per_μm": 0, "efficiency_of_an_ideal_solar_cell_0.5_μm_thick_by_direct_absorption_percent": 0.0}, "ground_state": {"method": "r²SCAN+rVV10", "program": "dft", "energy_above_hull_meV_per_atom": 35, "magnetic_order": "none"}, "notes_on_the_results": {"notes": ["Every transition is moved up by 0.50 eV, which makes the least direct gap 4.58 eV, as in HSE06. The band gap in HSE06 is 4.54 eV, and without phonons nothing is absorbed between the two.", "The transition across r²SCAN+rVV10's least direct gap, at Γ, is allowed: its Kane energy 2|p|²/m is 3.98 eV, as a mean over polarisations (0.00 along a, 0.00 along b and 12 along c).", "Some polarisation reaches 1 per μm at 4.59 eV, and at 4.79 eV all of them do, a spread of 0.21 eV. By axis, it is first reached at 4.79 eV along a, 4.79 eV along b and 4.59 eV along c.", "Up to 12 eV, the mean ε₂, smoothed by 0.1 eV, has peaks of 4.2 at 5.7 eV, 6.1 at 7.5 eV and 4.0 at 10.3 eV.", "Spin–orbit coupling, which is left out, narrows the least direct gap by 0.25 eV, and may move the onsets by as much.", "The onsets share the error of HSE06's gap. In our tests on crystals other than halides to which it gave 4 to 6 eV, HSE06 missed 14 measured band gaps by 0.4 eV on average, nearly always too narrow, and 28 edges of absorption by as much, either way."]}, "run_times": {"this_property": ["HSE06 single point with band energies (10 atoms, 45 k-points, bands at 10 k-points): 6 s on 16 vCPUs (AMD EPYC).", "r²SCAN+rVV10 single point with independent-particle optics (10 atoms, 72 k-points, 36-point k-mesh for the optics, 90 bands, k·p interpolation between the k-points): 23 s on 4 vCPUs (AMD EPYC).", "r²SCAN+rVV10 single point with independent-particle optics (10 atoms, 72 k-points, 1 k-point for the optics, 24 empty bands): 12 s on 4 vCPUs (AMD EPYC).", "Together these used 3.9 vCPU-minutes."]}}